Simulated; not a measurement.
{"formula": "La6CoIrPt2", "space_group": "R3", "property": "plasma frequency and Fermi velocity", "method": {"name": "r²SCAN", "program": "The DFT code and BoltzTraP2 26.3.1", "known_error": "In our tests on 28 metals, its plasma frequencies missed the measured ones by 13% in the median and were mostly too high, most of all in the magnets Fe and FeSn, at 1.7 and 2.6 times the measured."}, "notes": ["BoltzTraP2 interpolated the bands from 980 irreducible k-points. The sums over the Fermi surface are at 300 K, without spin–orbit coupling. The plasma frequency is Drude's, unscreened. All electrons are taken to have one mean free path λ, which isn't calculated. Correlations that make electrons heavier are left out.", "The remaining notes are on the crystal's structure and ground state.", "r²SCAN puts the magnetic metals Cr, Fe and Co too low in energy beside many of their compounds, so one that has been made can seem unstable, most of all where that element is among its competing phases."], "structure": {"cell": {"a": 7.273, "c": 19.973}, "sites": [["La", "9b", -0.0015, 0.357, 0], ["La", "9b", 0.0296, 0.6842, 0.8349], ["Co", "3a", 0, 0, 0.2583], ["Ir", "3a", 0, 0, 0.7569], ["Pt", "3a", 0, 0, 0.0722], ["Pt", "3a", 0, 0, 0.5736]], "relaxed_in": "r²SCAN", "starting_structure": "a calculated one from the Alexandria database"}, "values": {"plasma_frequency_eV": 1.88, "rms_fermi_velocity_1e5_m_per_s": 2.47, "resistivity_times_mean_free_path_1e-16_ohm_m2": 37.3, "lowest_plasma_frequency_eV": 1.83, "highest_plasma_frequency_eV": 1.98, "resistivity_times_mean_free_path_along_best_axis_1e-16_ohm_m2": 35.4, "resistivity_times_mean_free_path_along_worst_axis_1e-16_ohm_m2": 38.3}, "ground_state": {"method": "r²SCAN", "program": "dft", "energy_above_hull_meV_per_atom": 100, "magnetic_order": "none"}, "notes_on_the_results": {"notes": ["The plasma frequency is 1.83 eV in the ab plane and 1.98 along c, with a root mean square of 1.88. On their own k-mesh, these sums have 0.68 states per eV and atom at the Fermi level.", "The resistivity times λ is 38.3 × 10⁻¹⁶ Ω m² in the ab plane and 35.4 along c, with a harmonic mean of 37.3."]}, "run_times": {"this_property": ["r²SCAN single point with band energies, 7 runs (10 atoms, 196 k-points): from 22 s (bands at 56 k-points) to 1.7 min (bands at 980 k-points) on 16 vCPUs (AMD EPYC), summing to 6.9 min.", "BoltzTraP2, band interpolation and Boltzmann transport, 4 runs (10 atoms, 6 bands): from 3 s (56 irreducible k-points) to 8 s (980 irreducible k-points) on 4 vCPUs (AMD EPYC), summing to 18 s.", "Together these used 1.9 vCPU-hours."]}}